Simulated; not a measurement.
{"formula": "TiIr4Al3", "space_group": "I4/mmm", "property": "electric field gradients and quadrupole couplings", "method": {"name": "r²SCAN", "program": "dft", "known_error": "These runs use's own PAW data, which differ from the ground state's."}, "notes": ["The gradients are for atoms at rest. Vzz is the tensor's principal value of largest size. A coupling is the size of eQVzz/h, for the isotope's tabulated quadrupole moment Q (Stone, IAEA, INDC(NDS)-0833, 2021). A site's number counts its element's sites in the structure's order.", "Spin–orbit coupling is left out, which can move the gradients at and beside Ir. In our tests it moved some heavy elements' by next to nothing, and Bi's in Bi₂Se₃ by over half."], "caution": "Some of these results are doubtful; see the notes after them.", "structure": {"cell": {"a": 4.139, "c": 12.946}, "sites": [["Ti", "2a", 0, 0, 0], ["Ir", "8g", 0, 0.5, 0.1274], ["Al", "2b", 0, 0, 0.5], ["Al", "4e", 0, 0, 0.2508]], "relaxed_in": "r²SCAN", "starting_structure": "a calculated one from the Alexandria database"}, "values": {"sites": {"Ti": {"Vzz_1e21_V_per_m2": -0.56, "asymmetry": 0.0, "isotope": "49Ti", "quadrupole_coupling_size_MHz": 3.37, "highest_NQR_line_MHz": 0.723}, "Ir": {"Vzz_1e21_V_per_m2": 11.6, "asymmetry": 0.19, "Vzz_axis": "along c", "isotope": "191Ir", "quadrupole_coupling_size_MHz": 229, "highest_NQR_line_MHz": 115}, "Al1": {"Vzz_1e21_V_per_m2": 0.55, "asymmetry": 0.0, "isotope": "27Al", "quadrupole_coupling_size_MHz": 1.94, "highest_NQR_line_MHz": 0.583}, "Al2": {"Vzz_1e21_V_per_m2": -0.51, "asymmetry": 0.0, "isotope": "27Al", "quadrupole_coupling_size_MHz": 1.81, "highest_NQR_line_MHz": 0.542}}}, "ground_state": {"method": "r²SCAN", "program": "dft", "energy_above_hull_meV_per_atom": 18, "magnetic_order": "none"}, "notes_on_the_results": {"notes": ["By Löwdin's projections in the DFT code, Ir's d orbitals hold 8.14 electrons, and dxy + dx²−y² − (dxz + dyz)/2 − dz² is −0.09, with z along the axis of Vzz. These counts move charge from anions to cations, so they compare only between sites with like neighbours, and to about 0.03 electron. A positive imbalance makes Vzz more positive, but uneven p orbitals, which aren't counted, often outweigh it.", "The gradient at Ir is less sure than the known error says.", "At Ti, Al1 and Al2, a coarser mesh of k-points may change the gradient by up to a quarter, or by 0.04 × 10²¹ V/m² where it is small."]}, "run_times": {"this_property": ["r²SCAN single point with electric field gradients (8 atoms, 4,000 k-points): 72 s on 4 vCPUs (Intel Xeon).", "r²SCAN single point with electric field gradients on a coarser k-mesh as a check (8 atoms, 1,728 k-points): 41 s on 4 vCPUs (Intel Xeon).", "r²SCAN single point (8 atoms, 800 k-points): 14 s on 4 vCPUs (AMD EPYC).", "Together these used 8.5 vCPU-minutes."]}}